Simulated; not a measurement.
{"formula": "TbRuAsO", "space_group": "P4/nmm", "property": "relaxed structure and formation energy", "method": {"name": "r²SCAN", "program": "our DFT code", "known_error": "On compounds of trivalent lanthanides with 4f in the core in our tests, it missed measured volumes by 1.5% and five formation enthalpies by 0.1 eV per atom on average. Its competing phases and elements may have used any of our builds. Put on one zero, their energies agreed within 0.13 meV per atom in nine of ten, but about one magnetic run in fifty ended in another state."}, "notes": ["A learned potential took the relaxation's first steps, and DFT finished it. No distortion of lower symmetry was looked for, except any that an order of spins or orbitals brings, so the crystal may be unstable against one.", "The hull is built from a list of measured and predicted phases of these elements, in the same method. Most of those were relaxed by a learned potential and then loosely by DFT, which in a few left the potential's cell as it was.", "The states at the Fermi level are averaged over about 0.1 eV.", "Our list of phases has no other structure of this formula, so none was compared.", "Tb is calculated as trivalent, with its 4f electrons held in the core, so their moment and levels are left out. Its PAW file is pslibrary's, regenerated with an added f projector that was set by agreement with VASP.", "Holding 4f in the core leaves false steps in formation energy from one lanthanide to the next. In our tests against measurement, and relative to La₂O₃, the sesquioxides in plain r²SCAN are bound too weakly by 0.4 eV for each Pr, 0.25 for Nd and 0.1 for Sm, and too strongly by up to 0.1 for Tb to Er and 0.2 for Tm. Gd's and Lu's, with 4f in the valence, are 0.15 and 0.2 too weak on that scale. The steps are smaller in alloys. The energy above the hull mostly cancels these steps. A frozen 4f shell overstates the lanthanides' contraction."], "values": {"formation_energy_eV_per_atom": -2.083, "energy_above_hull_meV_per_atom": 0, "band_gap_eV": 0.0, "states_at_fermi_level_per_eV_per_atom": 0.23, "unenhanced_sommerfeld_coefficient_mJ_per_K2_per_mol_of_atoms": 0.55, "density_g_per_cm3": 8.88, "volume_Å3_per_atom": 16.4, "magnetic_order_without_4f_moments": "none", "dimensions_of_bonding": 3, "is_polar": false, "nearest_neighbours_Å": {"Tb–O": 2.27, "Ru–As": 2.41}, "neighbours": {"Tb": "4 O at 2.27 Å and 4 As at 3.30 Å [1 more As at 3.78 Å]", "Ru": "4 As at 2.41 Å and 4 Ru at 2.85 Å [RuAs₄ tetrahedron]", "As": "4 Ru at 2.41 Å and 4 Tb at 3.30 Å", "O": "4 Tb at 2.27 Å"}, "shortest_distances_of_other_pairs_Å": {"Tb–Tb": 3.55, "Tb–Ru": 3.61}, "lowest_mixture_of_other_formulas": [{"formula": "Tb2O3", "space_group": "Ia-3", "share_of_atoms": 0.417, "formation_energy_eV_per_atom": -3.871, "structure_is_from": "the Materials Project"}, {"formula": "RuAs2", "space_group": "Pnnm", "share_of_atoms": 0.25, "formation_energy_eV_per_atom": -0.451, "structure_is_from": "the Materials Project"}, {"formula": "TbAs", "space_group": "Fm-3m", "share_of_atoms": 0.167, "formation_energy_eV_per_atom": -1.825, "structure_is_from": "the Materials Project"}, {"formula": "Ru", "share_of_atoms": 0.167}], "energy_above_that_mixture_meV_per_atom": -53}, "measured": ["Measured at 295 K: a = 4.025 Å and c = 8.071 Å (McGuire et al., Inorganic Chemistry, 2012; COD 4329930). The relaxed volume is 0.4% larger. In the measured cell, the relaxed fractional coordinates put every atom within 0.03 Å of its measured place.", "The measured magnetic order of its Tb atoms is antiferromagnetic, in ferromagnetic layers stacked antiparallel along c, at 1.5 K, by neutron diffraction, on a powder (McGuire et al., arXiv:1407.2184, 2014). The calculation holds the 4f electrons of Tb in the core, and so leaves out their moments.", "The measured ordered moment of its Tb atoms is 5.76 μB, at 1.5 K, by neutron diffraction, on a powder (McGuire et al., arXiv:1407.2184, 2014). The calculation holds the 4f electrons of Tb in the core, and so leaves out their moments.", "The measured Néel temperature of its Tb atoms is about 7 K, by magnetic susceptibility and heat capacity (McGuire et al., Inorganic Chemistry, 2012). The calculation holds the 4f electrons of Tb in the core, and so leaves out their moments.", "A real order can be non-collinear, or repeat over a longer distance than any of the few arrangements that are calculated.", "Measured: volume 16.35 Å³/atom (295 K, diffraction)."], "structure": {"origin_choice": 2, "cell": {"a": 4.026, "c": 8.097}, "sites": [["Tb", "2c", 0.25, 0.25, 0.3695], ["Ru", "2a", 0.75, 0.25, 0], ["As", "2c", 0.25, 0.25, 0.8359], ["O", "2b", 0.75, 0.25, 0.5]], "relaxed_in": "r²SCAN", "before_relaxation": {"source": "a measured one from the Crystallography Open Database", "space_group": "P4/nmm", "origin_choice": 2, "cell": {"a": 4.025, "c": 8.071}, "sites": [["Tb", "2c", 0.25, 0.25, 0.3666], ["Ru", "2a", 0.75, 0.25, 0], ["As", "2c", 0.25, 0.25, 0.8336], ["O", "2b", 0.75, 0.25, 0.5]]}}, "notes_on_the_results": {"notes": ["Through its 4 As and 4 O, Tb shares faces with 4 Tb, edges with 4 Tb and 4 Ru, and corners with 4 Tb and 8 Ru. Through its 4 As, Ru shares edges with 4 Tb and 4 Ru, and corners with 8 Tb and 4 Ru (Ru–As–Ru 113°).", "The formation energy is relative to hcp Tb (taken without spin, though weak 5d moments would lower that metal by about 20 meV per atom in r²SCAN with 4f frozen), hcp Ru, black As (not its usual form) and O₂ molecules.", "The relaxed crystal is itself among the listed phases, and the Materials Project or the COD lists a sample in its space group.", "No lower state came from starting with parallel spins.", "Its electrons could fill whole bands, but these overlap the next by at least 0.78 eV."]}, "run_times": {"relaxation_and_ground_state": ["Our DFT code, r²SCAN single point, 5 runs (8 atoms): from 7 s (216 k-points, light settings) to 13 s (648 k-points) on 4 vCPUs (AMD EPYC), summing to 49 s.", "Our DFT code, r²SCAN relaxation (8 atoms, 294 k-points, 6 steps): 22 s on 4 vCPUs (AMD EPYC).", "Our DFT code, r²SCAN relaxation (8 atoms, 648 k-points, 6 steps): 12 s on 16 vCPUs (AMD EPYC).", "Our DFT code, r²SCAN single point with band energies (8 atoms, 384 k-points, bands at 160 k-points): 14 s on 4 vCPUs (AMD EPYC).", "Together these used 8.9 vCPU-minutes."]}}